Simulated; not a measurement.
{"formula": "YVGe", "space_group": "P4/nmm", "property": "magnetic moments under pressure", "method": {"name": "r²SCAN, from cells of slightly less and more volume with the shape and atoms relaxed, at 0 K", "program": "dft", "known_error": "In our tests of r²SCAN on three strongly magnetic metals, the net moment's fall with pressure was within 12% of the measured one in two of them, but three times too small in YFe₂, and in 29 crystals whose d ln m/d ln V was 1 or more, another meta-GGA found no magnetic order in half, and typically differed by a factor of two in the rest."}, "notes": ["The remaining notes are on the crystal's structure and ground state.", "r²SCAN can give a metal moments that are too large, or that the real one lacks, and can choose the wrong order."], "caution": "Some of these results are doubtful; see the notes after them.", "structure": {"origin_choice": 2, "cell": {"a": 3.885, "c": 7.727}, "sites": [["Y", "2c", 0.25, 0.25, 0.3476], ["V", "2a", 0.75, 0.25, 0], ["Ge", "2c", 0.25, 0.25, 0.7765]], "relaxed_in": "r²SCAN", "starting_structure": "a calculated one from the Alexandria database"}, "values": {"log_moment_slope_with_log_volume": null, "hydrostatic_bulk_modulus_GPa": 101}, "ground_state": {"method": "r²SCAN", "program": "dft", "energy_above_hull_meV_per_atom": 69, "magnetic_order": "ferromagnetic"}, "notes_on_the_results": {"notes": ["With 2% less and more volume (steps of 0.02 in ln V), and the shape and atoms relaxed, in the same magnetic order, the pressure changes by +2.11 and −1.91 GPa, which is a bulk modulus of 101 GPa. Each 1% of volume changes a by 0.29% and c by 0.41%.", "The integral of the spin density's size, which is 0.24 μB per atom, changes by +0.69% when squeezed and by −1.31% when stretched. Those make no single slope, as where the spin state changes. The squeezed side alone gives a d ln m/d ln V of −0.35 and the stretched side −0.65, and neither counts as a result."]}, "run_times": {"this_property": ["r²SCAN relaxation in a fixed cell, 5 runs (6 atoms, 810 k-points, spin-polarised): from 14 s (1 step) to 43 s (3 steps) on 16 vCPUs (Intel Xeon), summing to 2.2 min."]}}